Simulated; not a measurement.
{"formula": "Sr3Ni3Ga4", "space_group": "R3m", "property": "electric field gradients and quadrupole couplings", "method": {"name": "r²SCAN", "program": "our DFT code", "known_error": "In our tests on 74 crystals, 83 quadrupole couplings of various elements lay typically 10% from the measured ones, and within 25% four times in five, though small ones can be far off."}, "notes": ["The gradients are for atoms at rest. Vzz is the tensor's principal value of largest size. A coupling is the size of eQVzz/h, for the isotope's tabulated quadrupole moment Q (Stone, IAEA, INDC(NDS)-0833, 2021). A site's number counts its element's sites in the structure's order.", "The gradient at Ni is less sure than the known error says. In our repeats of gradients over 0.3 × 10²¹ V/m² that passed our other checks, our DFT code's and VASP's sizes differed by over a quarter at 17 of 48 sites of Ni and 12 of 44 of Ir, against 4% of all others."], "caution": "Some of these results are doubtful; see the notes after them.", "structure": {"cell": {"a": 10.31, "c": 6.942}, "sites": [["Sr", "9b", 0.1321, 0.8679, 0], ["Ni", "9b", 0.2494, 0.7506, 0.3217], ["Ga", "3a", 0, 0, 0.349], ["Ga", "9b", 0.1371, 0.8629, 0.4979]], "relaxed_in": "r²SCAN", "starting_structure": "a calculated one from the Open Quantum Materials Database"}, "values": {"sites": {"Sr": {"Vzz_1e21_V_per_m2": -7.45, "asymmetry": 0.16, "isotope": "87Sr", "quadrupole_coupling_size_MHz": 55.0, "highest_NQR_line_MHz": 9.14}, "Ni": {"Vzz_1e21_V_per_m2": 1.55, "asymmetry": 0.85, "isotope": "61Ni", "quadrupole_coupling_size_MHz": 6.06, "highest_NQR_line_MHz": 3.37}, "Ga1": {"Vzz_1e21_V_per_m2": -3.58, "asymmetry": 0.0, "Vzz_axis": "along c", "isotope": "69Ga", "quadrupole_coupling_size_MHz": 14.8, "highest_NQR_line_MHz": 7.41}, "Ga2": {"Vzz_1e21_V_per_m2": -11.4, "asymmetry": 0.22, "Vzz_axis": "towards a neighbouring Ni", "isotope": "69Ga", "quadrupole_coupling_size_MHz": 47.2, "highest_NQR_line_MHz": 23.8}}}, "ground_state": {"method": "r²SCAN", "program": "our DFT code", "energy_above_hull_meV_per_atom": 0, "magnetic_order": "none"}, "notes_on_the_results": {"notes": ["By Löwdin's projections, Ga1's p orbital along the axis of Vzz holds 0.94 electrons, and the two across it 0.78 each on average; Ga2's p orbital along the axis of Vzz holds 0.91 electrons, and the two across it 0.74 each on average. These counts move charge from anions to cations, so they compare only between sites with like neighbours, and to about 0.03 electron. In our tests an imbalance of under 0.2 electron followed the gradient poorly.", "At Sr and Ni, a coarser mesh of k-points may change the gradient by up to a quarter, or by 0.04 × 10²¹ V/m² where it is small.", "Where the asymmetry is near 1, Vzz's sign and axis say little."]}, "run_times": {"this_property": ["Our DFT code, r²SCAN single point with electric field gradients, 2 runs (10 atoms): 18 s (10×10×10 k-mesh) and 30 s (1,792 k-points) on 16 vCPUs (AMD EPYC).", "Our DFT code, r²SCAN single point (10 atoms, 448 k-points): 52 s on 4 vCPUs (AMD EPYC).", "Together these used 16 vCPU-minutes."]}}